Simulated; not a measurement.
{"step": "CHCH2CH2C* → CCH2CH2C* + H*", "face": "Ir(211)", "about": "Part of a network of reactions for the thermal atomic layer deposition of Ir on itself. The slab was cut from the crystal at rev-vdW-DF2's lattice (a = 3.859 Å), and is 8.5 Å thick, with its lowest 50% of atoms held. It has (111) terraces three atoms wide, between (100) steps. In rev-vdW-DF2's tests of this slab with Cl, CO and an adatom, a finer k-mesh than the energies' moved an energy of adsorption by up to 0.008 eV (0.4%), a wider cell (where the site was the same) by 0.009 eV (0.5%), and more held layers by 0.02 eV (1.2%), where the percentages are of those energies' mean size.", "method": "Plane-wave PAW DFT in our DFT code. rev-vdW-DF2 made the structures and vibrations, from starts that learned potentials proposed, and r²SCAN+rVV10, optB88-vdW and RPBE are single points on those structures. optB88-vdW is close kin to rev-vdW-DF2, so their agreement shows little, and RPBE has no dispersion, so it binds large fragments too weakly. A star marks what is adsorbed. Each fragment is alone in its cell on a clean face, where a film that grows is crowded and rough. Energies are electronic, with no zero-point energy unless they say so. The slab is Ir72, with its lowest 36 atoms held, in a cell of 1.09 nm² by 25 Å, with a dipole correction. Its k-mesh is 2×2 shifted for structures and 3×3 shifted for energies, which are extrapolated from a Gaussian smearing of 0.2 eV. Each energy had a search for lower electronic states. rev-vdW-DF2's also tested for a magnet, and the other methods have spin only where it found one. Wavenumbers are with the slab held still, so by the reduced mass the stretch of a bond to one of its atoms is too low, by up to about half where that atom is much the lighter. Reactants and products are each at their lowest found, and apart, from runs that aren't among those timed here. Atoms count as bonded within 1.22 times the sum of their covalent radii plus 0.1 Å, and hollows of different stacking aren't told apart.", "search": "The learned potential PET-MAD began 18 scans and 40 guesses with the bonds half made, and refined the lowest, which it also tried at 24 other places. Another learned potential climbed from 32 copies of the lowest tops. DFT tried 2 of the lowest paths, and a lower one may exist. Moves between sites and conformers are taken to be faster than the step. One calculator jumped between all these structures, which is the likely cause of any warning on its trajectory's energy.", "known_errors": ["Against 15 barriers of small molecules on Ru, Rh, Ir and NiAl, derived from measurements (three are those of functionals that match molecular beams, one of them RPBE), the mean absolute error was 0.41 eV (46% of the mean size) in rev-vdW-DF2, 0.50 (55%) in r²SCAN+rVV10, 0.35 (39%) in optB88-vdW and 0.16 (18%) in RPBE. On average rev-vdW-DF2 put the 7 from the gas 0.56 eV (77%) too low, the 5 splittings on the surface 0.29 eV (31%) too low and the 3 recombinations 0.28 eV (22%) too high. In rev-vdW-DF2, 29 differences between them of over 0.2 eV (0.87 on average) were 58% off, and 86% had the right sign. So rev-vdW-DF2 missed our pass mark (0.2 eV and 25%, with differences under 50% off and 85% right in sign). RPBE met it. Trends between faces are barely tested. No measured case had a halogen, a precursor or a large ligand, or was on Mo or a silicide.", "A random 162 steps were searched again on PET-MAD alone, about three times as hard and from another seed. In rev-vdW-DF2 its top was over 0.1 eV lower (about 14% of a typical barrier) in 24, and that much higher in 11. Only 10 of the lower ones were converged saddles that lead to the products, and those were at most 0.5 eV lower.", "As a test of the program alone, VASP made r²SCAN+rVV10 single points on the same structures for 1099 steps of smaller fragments without spin. Its barriers differed from our DFT code's by a mean 0.004 eV (0.6% of their mean size), and by at most 0.03."], "outcome": "The top is a saddle that was converged on DFT's forces, with a negative curvature along its mode. DFT relaxations from its two sides gave the structures before and after it. Those could stop at 0.05 eV/Å, so either may be a shelf and no true minimum.", "top_above_the_reactants_eV": {"rev-vdW-DF2": 0.33, "r²SCAN+rVV10": 0.25, "optB88-vdW": 0.39, "RPBE": 0.39, "range": "0.14 eV, 41% of their mean size (0.14 eV without RPBE)"}, "reaction_energy_eV": {"rev-vdW-DF2": -0.5, "r²SCAN+rVV10": -0.64, "optB88-vdW": -0.43, "RPBE": -0.42, "range": "0.22 eV, 44% of their mean size (0.21 eV without RPBE)", "signs": "agree"}, "rates": {"about": "By transition-state theory, at kT/h over the highest in free energy of the top and the two sides, with no tunnelling, diffusion or count of equivalent paths. Where two fragments meet, a constant is per site, and is to be multiplied by both coverages. The adsorbate's atoms vibrate harmonically on a rigid slab, with imaginary modes and those under 50 cm⁻¹ raised to that, which understates the entropy of what is loosely bound.", "°C": [200, 300, 400], "forward": {"rev-vdW-DF2_zero_point_change_to_the_top_eV": -0.12, "rev-vdW-DF2_prefactor_over_the_top_at_300_°C_per_s": "7.9e+12", "log10_rate_constant_per_s": {"rev-vdW-DF2": [10.7, 11.1, 11.4], "r²SCAN+rVV10": [11.5, 11.8, 12.0], "optB88-vdW": [10.0, 10.5, 10.9], "RPBE": [10.0, 10.6, 11.0], "range": [1.5, 1.3, 1.1], "range_without_RPBE": [1.5, 1.3, 1.1]}}, "backward": {"rev-vdW-DF2_zero_point_change_to_the_top_eV": -0.02, "rev-vdW-DF2_prefactor_over_the_top_at_300_°C_per_s": "9.1e+12", "log10_rate_constant_per_s": {"rev-vdW-DF2": [4.2, 5.8, 6.9], "r²SCAN+rVV10": [3.5, 5.2, 6.4], "optB88-vdW": [4.3, 5.9, 7.0], "RPBE": [4.5, 6.0, 7.1], "range": [1.0, 0.8, 0.7], "range_without_RPBE": [0.8, 0.7, 0.6]}}}, "in_rev-vdW-DF2": {"apart": {"CHCH2CH2C*": "C to 3 Ir; C to 2 Ir", "CCH2CH2C*": "C to 3 Ir; C to 2 Ir", "H*": "H to 2 Ir"}, "along_the_path": {"before": {"eV_against_the_top_on_the_structures_mesh": -0.35, "parting_C8–H9_Å": 1.11, "bonded": "C to 3 Ir; C to 2 Ir"}, "top": {"eV_against_the_top_on_the_structures_mesh": 0.0, "parting_C8–H9_Å": 1.43, "bonded": "C to 3 Ir; C to 2 Ir; H to 1 Ir"}, "after": {"eV_against_the_top_on_the_structures_mesh": -0.83, "parting_C8–H9_Å": 2.83, "bonded": "C to 3 Ir; C to 2 Ir; H to 2 Ir"}}, "at_the_top": {"bonds_to_the_slab_Å": {"C1–Ir(s)": [2.02, 2.02, 2.04], "C8–Ir(s)": [1.94, 2.0], "H9–Ir(s)": [1.71]}, "own_bonds_Å": {"C1–C2": 1.5, "C2–H3": 1.1, "C2–H4": 1.1, "C2–C5": 1.54, "C5–H6": 1.1, "C5–H7": 1.11, "C5–C8": 1.5}, "bader_charge_e": -0.41, "bader_charges_e": {"C1": -0.36, "C2": 0.06, "H3": 0.03, "H4": 0.04, "C5": 0.05, "H6": 0.04, "H7": 0.04, "C8": -0.3, "H9": -0.01}, "work_function_eV": {"clean": 5.53, "with_it": 4.88}, "d_band_centre_of_the_bonded_atoms_when_clean_eV": -2.12, "largest_move_of_a_slab_atom_Å": 0.15, "wavenumbers_cm-1": "690i 157 219 257 367 400 447 453 528 583 638 823 889 962 1068 1109 1130 1158 1273 1284 1379 1381 1808 2907 2913 2949 2957", "structure_Å": "C1 0.00 0.00 0.33; C2 -0.31 -0.36 1.75; H3 0.24 0.32 2.42; H4 -1.39 -0.20 1.91; C5 0.05 -1.82 2.11; H6 1.14 -1.96 2.06; H7 -0.26 -2.00 3.15; C8 -0.63 -2.82 1.22; H9 -0.24 -4.08 1.78; Ir(s) -0.75 -0.88 -1.35; Ir(s) 1.79 -0.01 -0.62; Ir(s) -0.40 1.75 -0.61; Ir(s) -2.20 -2.65 0.09; Ir(s) 0.01 -4.35 0.11"}}, "run_times": ["a search for a fragment's poses with the learned potential PET-MAD (81 atoms): 408 s on 16 vCPUs (AMD EPYC).", "a search for a step's saddles with the learned potential PET-MAD (81 atoms): 912 s on 16 vCPUs (AMD EPYC).", "rev-vdW-DF2 search for a saddle and its ends in our DFT code, with the learned potential PET-MAD choosing the steps (81 atoms): 1,403 s on 16 vCPUs (Intel Xeon).", "rev-vdW-DF2 relaxation of a slab in our DFT code (72 atoms): 37 s on 16 vCPUs (AMD EPYC).", "rev-vdW-DF2 single point on a slab in our DFT code, with a search for lower electronic states, 3 runs (72 to 81 atoms): 23 to 697 s each on 16 vCPUs (AMD EPYC).", "r²SCAN+rVV10 single point on a slab in our DFT code, with a search for lower electronic states, 2 runs (72 to 81 atoms): 120 to 185 s each on 16 vCPUs (AMD EPYC).", "optB88-vdW single point on a slab in our DFT code, with a search for lower electronic states, 2 runs (72 to 81 atoms): 48 to 92 s each on 16 vCPUs (AMD EPYC, Intel Xeon).", "RPBE single point on a slab in our DFT code, with a search for lower electronic states, 2 runs (72 to 81 atoms): 37 to 62 s each on 16 vCPUs (AMD EPYC).", "searches for saddles and their ends with a learned potential, and not DFT (81 atoms): 33 s on one shared H100.", "rev-vdW-DF2 force constants of an adsorbate by finite differences in our DFT code, 2 runs (81 atoms): 600 to 706 s each on 16 vCPUs (AMD EPYC, Intel Xeon)."]}